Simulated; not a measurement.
{"formula": "Y3Fe", "space_group": "Cmcm", "property": "magnetic ground state among collinear orders", "method": {"name": "r²SCAN", "program": "dft", "known_error": "On metals of V to Ni other than oxides and halides in our tests, it told rightly whether a magnet has a net moment or is an antiferromagnet in 82 of 96, made strong magnets' net moments 14% too large on average, and gave moments to 13 of 22 that have no magnetic order. Its competing phases and elements may have used any of our builds. Put on one zero, their energies agreed within 0.13 meV per atom in nine of ten, but about one magnetic run in fifty ended in another state."}, "notes": ["The moments are spins alone, and a site's is that within a sphere whose radius is about 0.4 of its atom's shortest bond.", "A label such as Y1 counts that element's sites, in the structure's order.", "r²SCAN puts the magnetic metals Cr, Fe and Co too low in energy beside many of their compounds, so one that has been made can seem unstable, most of all where that element is among its competing phases.", "Plain r²SCAN's moments in the antiferromagnetic metals that we tested were about right where the measured ones are large, but 1 to 2 μB too high where those are about 2 μB or less. Plain r²SCAN also gives moments, small or large, to many metals that have no magnetic order."], "caution": "Some of these results are doubtful; see the notes after them.", "values": {"magnetic_order": "antiferromagnetic", "kind_of_order_is_decided_in_this_method": true, "net_moment_μB_per_formula_unit": 0.0, "site_moments_μB": {"Y1": [0.36, -0.36], "Y2": [0.1, -0.1], "Fe": [2.45, -2.45]}, "list_of_orders": [{"order": "the ground state's order (spins opposed in none of the Fe–Fe pairs at 3.82 Å, all at 5.12 Å and none at 6.34 Å)", "energy_meV_per_magnetic_atom": -71}, {"order": "spins opposed in none of the Fe–Fe pairs at 3.82 Å, half at 5.12 Å and none at 6.34 Å", "energy_meV_per_magnetic_atom": -28}, {"order": "spins opposed in none of the Fe–Fe pairs at 3.82 Å, half at 5.12 Å and all at 6.34 Å", "energy_meV_per_magnetic_atom": -17.6}, {"order": "spins opposed in none of the Fe–Fe pairs at 3.82 Å, all at 5.12 Å and all at 6.34 Å", "energy_meV_per_magnetic_atom": -9.9}, {"order": "parallel spins on Fe", "energy_meV_per_magnetic_atom": 0}, {"order": "spins opposed in all of the Fe–Fe pairs at 3.82 Å, half at 5.12 Å and half at 6.34 Å", "energy_meV_per_magnetic_atom": 142}]}, "structure": {"cell": {"a": 3.831, "b": 12.4, "c": 9.181}, "sites": [["Y", "4c", 0, 0.0696, 0.25], ["Y", "8f", 0, 0.3567, 0.0621], ["Fe", "4c", 0, 0.7415, 0.25]], "relaxed_in": "r²SCAN", "starting_structure": "a calculated one from the Alexandria database"}, "ground_state": {"method": "r²SCAN", "program": "dft", "energy_above_hull_meV_per_atom": 103}, "notes_on_the_results": {"notes": ["By their coarse meshes of k-points, the list's energies can be several meV off.", "Spins are parallel out to 3.83 Å, and opposed in all of the Fe–Fe pairs at 4.98 Å and in none at 6.49 Å. The spins form alternating (001) layers, 4.6 Å apart.", "This is the lowest state found from 15 collinear starts. The list's distances and energies, per Fe, are from rougher runs with fewer k-points, on the structure relaxed from parallel spins. With the two compared states relaxed and with the full k-points, this state lies 101 meV per Fe below the state whose large Fe spins are parallel. The list leaves out further states, from −5.1 up."]}}